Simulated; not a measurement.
{"formula": "Zr3FeCo8", "space_group": "R3m", "property": "orbital make-up of the electronic states", "method": {"name": "r²SCAN, with Löwdin's projections of the states", "program": "our DFT code", "known_error": "In our tests on 61 crystals, our DFT code and VASP agreed within 0.05 eV on a centre and 1 point on a share nine times in ten, but another choice of orbitals often changes a share by 10 to 60% of itself, and typically moves a centre by 0.1 eV, or by 0.3 for an early metal's d and 0.7 for a metal's p."}, "notes": ["Our DFT code projects the states on free atoms' orbitals, made orthogonal by Löwdin's method, and our own script averages over energy, so counts and shares are approximate.", "A shell's centre is the mean energy of the middle 80% of its filled states, over all its element's atoms, and its marks are the means around their 10% and 90% points. Its count includes its share of the bonds, so a formally empty shell has one too.", "Energies are from the Fermi level, and states are counted down to −12 eV, or −17 for Zr 4d. A shell may have gaps between its marks, so its centre is a mean and needn't be a level. Weight in a distant band can pull a mark far out, and the centre too.", "Densities of states are of both spins, and are converged to about 5%, except beside narrow peaks and in dips. Those at the Fermi level are averaged over about 0.1 eV, so beside a steep edge they take in its tail.", "The rest of the states lies in shells that aren't named, such as most elements' outer s, or in no orbital, as between the atoms. Most metals' empty p shells aren't projected on, so their neighbours' counts and shares take in part of that weight.", "The remaining notes are on the crystal's structure and ground state.", "r²SCAN puts the magnetic metals Cr, Fe and Co too low in energy beside many of their compounds, so one that has been made can seem unstable, most of all where that element is among its competing phases.", "r²SCAN can give a metal moments that are too large, or that the real one lacks, and can choose the wrong order."], "structure": {"cell": {"a": 4.836, "c": 23.772}, "sites": [["Zr", "3a", 0, 0, 0], ["Zr", "3a", 0, 0, 0.1279], ["Zr", "3a", 0, 0, 0.5112], ["Fe", "3a", 0, 0, 0.6317], ["Co", "3a", 0, 0, 0.3164], ["Co", "3a", 0, 0, 0.8161], ["Co", "9b", 0.1674, 0.8326, 0.3989], ["Co", "9b", 0.1659, 0.8341, 0.9011]], "relaxed_in": "r²SCAN", "starting_structure": "a calculated one, made by putting other elements into a structure from the Materials Project or the Crystallography Open Database and relaxing it with the learned potential PET-OMat"}, "values": {"filled_shells": {"Zr 4d": {"electrons_per_atom": 3.3, "centre_eV": -2.71, "lower_mark_eV": -5.0, "upper_mark_eV": -0.6}, "Fe 3d": {"electrons_per_atom": 6.6, "centre_eV": -3.29, "lower_mark_eV": -4.8, "upper_mark_eV": -1.0}, "Co 3d": {"electrons_per_atom": 7.8, "centre_eV": -2.62, "lower_mark_eV": -4.4, "upper_mark_eV": -0.9}}, "states_at_the_fermi_level_per_eV_per_atom": 0.67, "mean_states_per_eV_per_atom_in_ranges_from_the_fermi_level": {"−1.5 to 0 eV": 0.87, "−0.3 to 0 eV": 0.89, "0 to 0.3 eV": 0.71, "0 to 1.5 eV": 1.14}, "shares_at_the_fermi_level_percent": {"Co 3d": 59, "Zr 4d": 20, "Fe 3d": 6, "the rest": 15}, "states_at_the_fermi_level_per_eV_per_atom_of_its_element": {"Zr 4d": 0.54, "Fe 3d": 0.47, "Co 3d": 0.59}}, "ground_state": {"method": "r²SCAN", "program": "our DFT code", "energy_above_hull_meV_per_atom": 53, "magnetic_order": "ferromagnetic"}, "notes_on_the_results": {"notes": ["Within 1.5 eV of the Fermi level the density of states, per eV and atom and averaged over about 0.1 eV, is highest (1.61) at +0.85 eV. Within 1.5 eV of the Fermi level it is lowest (0.53) at −0.80 eV."]}, "run_times": {"this_property": ["Our DFT code, r²SCAN single point with density of states (12 atoms, 9×9×9 k-mesh, 16×16×16 k-mesh for the density of states, spin-polarised): 4.7 min on 16 vCPUs (AMD EPYC)."]}}